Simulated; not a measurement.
{"formula": "CrSi2", "space_group": "P6_222", "property": "point defect", "of": {"defect": "N on Si's site"}, "method": {"name": "HSE06 supercell at one k-point, with the atoms held where r²SCAN left them after a search in PBEsol, and corrected for its size", "program": "VASP 6.6.1, with our DFT code for the band gap and the permittivities, and pydefect 0.10.1 for the correction", "known_error": "Twenty donors' levels were 0.13 eV from measured ones on average, but the eight deeper than 0.1 eV were 0.3 off and the worst 1.2."}, "notes": ["Charges from +1 to −3 were calculated, in a supercell of 72 atoms whose images lie 9.9 Å apart. There, at one mean-value k-point, away from Γ, VASP relaxed 18 defect structures with PBEsol, and then, with r²SCAN, the best at each charge that the defect held. A relaxation stops, often at its first step in the second functional, once it is predicted to gain under 4 meV more in the first or 8 meV in the second, and that gain is counted. One that runs out of steps may have up to 50 meV left. The size correction (after Kumagai and Oba) uses a static permittivity of 49 to 56 by axis.", "Only the nearest neighbours are listed, so longer bonds may be left out.", "The remaining notes are on the crystal's structure and ground state.", "A real form can lie above another if it is made at high pressure or temperature. DFT can also misrank two forms, as r²SCAN puts rutile above anatase, and hcp Co above bcc.", "r²SCAN puts the magnetic metals Cr, Fe and Co too low in energy beside many of their compounds, so one that has been made can seem unstable, most of all where that element is among its competing phases.", "In an intermetallic compound, boride, carbide or silicide of a transition metal, the gap in r²SCAN can be too wide as well as too narrow."], "caution": "Some of these results are doubtful; see the notes after them.", "structure": {"cell": {"a": 4.365, "c": 6.314}, "sites": [["Cr", "3c", 0.5, 0, 0], ["Si", "6i", 0.1662, 0.3324, 0]], "relaxed_in": "r²SCAN", "starting_structure": "a measured one from the Crystallography Open Database"}, "values": {"host_band_gap_eV": 1.38, "stable_charges": null, "transition_levels": [{"charges": "0/-3", "above_valence_band_eV": null, "below_conduction_band_eV": null}]}, "ground_state": {"method": "r²SCAN", "program": "our DFT code", "energy_above_hull_meV_per_atom": 21, "magnetic_order": "none"}, "notes_on_the_results": {"notes": ["VASP then ran HSE06 on four of the defect's structures and on the perfect cell, with the atoms held. Those are the states that were stable in r²SCAN or might become so, and the hybrid hasn't tested any other charge. The valence-band top is the perfect cell's highest level, moved by r²SCAN's step from its k-point to the true top, and the gap of 1.4 eV is HSE06's by our DFT code.", "As the Fermi level rises through the gap, the defect's charge seems to go from 0 to −3. (0/−3) isn't settled: at a charge of −2, its hole might trap itself in so polar a crystal, and no distortion that would trap it was calculated. Whatever that state's energy, the charges −1 and −3 cross 0.38 eV above the valence-band top and 1.00 eV below the conduction-band bottom. The charge of 0 may not be stable at all, since the state at a charge of −2 may lie lower. No positive state was found to be stable in the gap (though the crossing (+1/0) lies only 0.33 eV inside the valence band).", "Counting from the valence-band top, the study from r²SCAN's energies, in the same gap, has (0/−1) not settled; (−1/−3) unsettled at 0.56 eV.", "At a charge of 0, with one unpaired electron and 32% of the atoms' spin on one Cr, it has 2 Si at 1.79 to 2.58 Å and 3 Cr at 1.87 to 2.13 Å, where Si had 5 Cr at 2.45 to 2.52 Å and 5 Si at 2.45 to 2.52 Å, and lies 0.9 Å off the site. At a charge of −3, it has 3 Si at 1.76 to 1.90 Å and 2 Cr at 1.98 Å, where Si had 5 Cr at 2.45 to 2.52 Å and 5 Si at 2.45 to 2.52 Å, and lies 1.5 Å off the site.", "At a charge of −3, HSE06 leaves a force of 0.7 eV/Å, net of any in the perfect cell, on an atom, so that state might gain up to some tenths of an eV by relaxing.", "Not every starting structure settled in the search for a distortion that traps a hole at a charge of −1, so a lower state at a charge of 0 may have been missed.", "These further numbers aren't settled. By HSE06's own states, at +1, 0, −1 and −3, (0/−3) lies 0.47 eV above the valence-band top.", "The remaining notes are on the crystal's structure and ground state.", "The crystal lies 21 meV per atom above another structure of this formula, one from the Materials Project in space group I4/mmm."]}, "run_times": {"this_property": ["Our DFT code, r²SCAN single point (9 atoms, 108 k-points): 5 s on 4 vCPUs (AMD EPYC).", "Our DFT code, HSE06 single point with band energies (9 atoms, 180 k-points, bands at 2 k-points): 39 s on 16 vCPUs (AMD EPYC).", "Our DFT code, r²SCAN single point with band energies (9 atoms, 245 k-points, bands at 4 k-points): 5 s on 4 vCPUs (AMD EPYC).", "Our DFT code, r²SCAN DFPT Γ-point phonons, permittivity and Born charges with their ground state (9 atoms, 486 k-points, 486-point k-mesh for the density and further k-points of its own for the field's response): 30 s on 16 vCPUs (AMD EPYC).", "pydefect, finite-size charge corrections, 22 runs: 2 to 3 s each on 4 vCPUs (AMD EPYC), summing to 47 s.", "Its runs, timed or not, include those on the perfect crystal, and the semilocal search for the defect's structures."]}}